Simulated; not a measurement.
{"formula": "Sr3MgTa2O9", "space_group": "P-3m1", "property": "pair of antisites", "of": {"defect": "two of Mg, Sr and Ta on each other's sites", "charge": 0}, "method": {"name": "r²SCAN supercell, relaxed in a fixed cell", "program": "dft", "known_error": "It wasn't checked against measurement; in our tests larger cells changed it by up to 0.52 eV, and may change it by more where the two atoms aren't neighbours or leave their sites."}, "notes": ["Only the neutral defect was calculated, though in a crystal with a gap a charged one may cost less.", "The values leave out spin–orbit coupling.", "The remaining notes are on the crystal's structure and ground state.", "A real form can lie above another if it is made at high pressure or temperature. DFT can also misrank two forms, as r²SCAN puts rutile above anatase, and hcp Co above bcc.", "In a wide-gap oxide of Ti, V, Nb, Ta, Mo or W, the gap in r²SCAN is typically 0 to 15% below the measured edge of absorption, by our tests."], "values": {"energy_to_exchange_two_nearby_atoms_eV": null}, "structure": {"cell": {"a": 5.656, "c": 6.954}, "sites": [["Sr", "1a", 0, 0, 0], ["Sr", "2d", "1/3", "2/3", 0.3376], ["Mg", "1b", 0, 0, 0.5], ["Ta", "2d", "1/3", "2/3", 0.8209], ["O", "3e", 0.5, 0, 0], ["O", "6i", 0.1692, 0.8308, 0.672]], "relaxed_in": "r²SCAN", "starting_structure": "a calculated one from the Materials Project"}, "ground_state": {"method": "r²SCAN", "program": "dft", "energy_above_hull_meV_per_atom": 10, "magnetic_order": "none"}, "notes_on_the_results": {"notes": ["Its energy isn't settled. The crystal itself has a lower form, into which the defect lets it relax. With both atoms back on their own sites, the supercell of 120 atoms relaxes to 12 meV per atom under the crystal, or 1.38 eV in all. There O has moved furthest, by 0.31 Å, and to within 0.1 Å the space group is P2_1/c. In a supercell of 120 atoms that repeats every 11.3 Å, the calculation gave 1.79 eV for the exchange of Mg–Ta (3.95 Å). The swap is set against the supercell relaxed without it, which lies 1.38 eV under the undistorted crystal. A lone swap's energy in this crystal may be very different, so nothing here counts as a value. A learned potential (PET-OMat) finds the crystal itself ready to distort, as DFT does, so DFT started from the undistorted crystal. Other minima weren't looked for, and one may be lower.", "The remaining notes are on the crystal's structure and ground state.", "The crystal lies 10 meV per atom above another structure of this formula, one from our own calculations in space group P-3c1."]}, "run_times": {"this_property": ["The learned potential PET-OMat, relaxations of a supercell with an antisite pair (120 atoms, 7 defect positions): 56 s on 16 vCPUs (Intel Xeon).", "r²SCAN relaxation in a fixed cell, 8 runs (120 atoms, 9 k-points): from 96 s (9 steps) to 3.4 min (13 steps) on 16 vCPUs (AMD EPYC), summing to 20 min.", "r²SCAN single point, 16 runs (120 atoms): from 67 s to 2.2 min (both of those: 9 k-points, spin-polarised) on 16 vCPUs (AMD EPYC), summing to 25 min.", "r²SCAN single point, 2 runs (15 atoms): 6 s (72 k-points) and 7 s (144 k-points) on 4 vCPUs (AMD EPYC).", "Together these used 12 vCPU-hours.", "Its runs, timed or not, include those on the perfect crystal."]}}